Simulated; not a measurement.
{"property": "hyperfine couplings of a paramagnetic defect, as ESR and ENDOR would see them", "host": "hexagonal La₂O₃", "formula": "La2O3", "defect": "Hf on a site of La next to Sr on a site of La", "symbol": "Hf_La–Sr_La", "charge": 1, "spin_S": "1/2", "method": "Every coupling is calculated by DFT, and not measured, in the plane-wave PAW program VASP 6.6.1 (a patched build), with the tensors as in Szász, Hornos, Marsman and Gali (Phys. Rev. B 88, 075202). Each is under its method's name: the screened hybrid HSE06; DD-PBE0, an unscreened hybrid with a share of 1/ε∞ = 0.225 of exact exchange (with ε∞ from r²SCAN in our DFT code); the meta-GGA r²SCAN; or the GGA PBEsol. With less exact exchange a trapped carrier tends to spread further. The cell has 120 sites, on r²SCAN's lattice from our DFT code, with the Γ point alone, a cutoff of 400 eV and the PAW files Hf_sv, La_GW, O and Sr_sv_GW. The starting structure and the spin came from an earlier search over sites, shapes and spins, in r²SCAN and HSE06 in our DFT code. HSE06 relaxed it at that spin, aiming at forces under 0.05 eV/Å. Each method was then made self-consistent at that one structure and spin, from HSE06's orbitals. The contact term includes VASP's perturbative term for the core's polarisation at O, which VASP finds with a GGA's potential in every method. It leaves out the frozen core's polarisation at Hf, La and Sr. No quadrupole coupling is given for Hf and La, as the field gradient there depends too much on the PAW file or on spin–orbit coupling. The calculation is scalar-relativistic, with no spin–orbit coupling, and so has no g shift and no orbital term. It has no vibrations either. Nuclear spins, moments and abundances are from EasySpin's table, after Stone (IAEA INDC(NDS)-0658 and 0650).", "lab_check": "For nuclei other than transition-metal guests' own, the method passed its check against 73 measured couplings of 45 centres: HSE06's median error in a coupling's size was 7%, with 65 within 30%. DD-PBE0's was 7%, r²SCAN's 10% and PBEsol's 19%. HSE06's median error in 16 measured quadrupole couplings' sizes was 8%, and 58 of 71 centres had the point group of their source's model. Signs weren't checked, and many of the measured values were read from abstracts or from others' tables. Another 8 measured centres have no finished calculation.", "known_error": "In tests in HSE06 on a few centres, the largest coupling of the atom with the most spin changed by up to 7% in a cell twice as large (5 centres, in SiC, AlN, Si₃N₄ and HfO₂), by up to 3% with a higher cutoff and finer grids (9 centres), and by under 1% when relaxed further (10). In the first two of those tests, weaker couplings changed by up to 11% and 6%. All of those were at the Γ point. For five more centres in smaller cells of InGaZnO₄, In₂O₃ and ZnO, three of them at a mean-value point, the higher cutoff and finer grids changed none by over 4%. In narrower gaps the spin reaches further, and the errors are larger: for Se⁺ in Si, in PBEsol, 512 sites on a mesh changed the nearest Si's coupling by about 20%, and a weaker one by over a factor of two. Each PAW file was tested on a few small radicals or free ions, against all-electron X2C in PySCF in the same functional, with the coupling's operator by our own code. Each isotope below has VASP's error in a for the worst test with s-like spin, and for the worst with pure p or d spin, whose a comes from polarisation alone, where there was such a test. Those errors are percentages of the all-electron HSE06 value, and a positive one lies on the side away from zero. With p or d spin, much of r²SCAN's and PBEsol's difference from HSE06 in a is this error in the core's treatment, so b and the atoms' spins compare the functionals more fairly. The field gradients weren't tested in that way. Quadrupole couplings of B, Zn, Ga, Ge and In may be somewhat off. Searching 61 defects again, with three times the random moves, found a lower state at 7 of their 183 stable charges (4%).", "definitions": "Couplings are for H = S·A·I, with the state's whole spin S, and include the sign of the isotope's magnetic moment. The isotropic part a is the contact term. The axial part b is half of the dipolar principal value of largest size, so an axial tensor has a + 2b along its axis and a − b across it. At g = 2, 28.0 MHz splits a line by 1 mT. Vzz is the electric field gradient's principal value of largest size, and η is |Vxx − Vyy|/|Vzz|. In the methods other than HSE06, b and Vzz are from the principal values whose axes lie nearest to HSE06's. An atom's spin is the net spin, in electrons, of all the space that is nearer to it than to any other atom, so a vacancy's is shared among its neighbours. The parts by angular momentum are those within its PAW sphere, which misses much of a diffuse orbital and can take in some of a neighbour's. Places are in Å from the defect's middle. They and the axes are in the Cartesian frame of the primitive cell below. A small v is a vacancy.", "notes": ["The search met a lower state, at this charge or another, in which the host had rearranged further or another defect had formed. That state wasn't taken as a start."], "structure_in_HSE06": {"in_words": "One O lies between the sites, with 1 Hf at 2.01 Å, 4 O at 2.42 to 3.11 Å and 3 La at 2.52 to 2.81 Å. One Hf lies 0.37 Å from a 7-fold site of La, with 5 O at 2.01 to 2.12 Å. One Sr lies on a 7-fold site of La, with 6 O at 2.41 to 2.76 Å. A 4-fold site of O is empty, 1.09 Å from the O, 2.58 Å from the Hf and 2.66 Å from the Sr. A host's atom between the sites, with an empty site beside it, has sometimes just swung aside, with its bonds whole.", "atoms_as_element_x_y_z_spin": ["O -0.10 0.22 1.23 0.22", "Hf 1.51 -0.89 0.75 -0.01", "Sr -0.68 0.32 -2.32 0.00", "O 3.08 0.33 0.34 0.00", "O 1.27 -0.77 -1.28 0.00", "O 1.20 -2.88 0.35 0.00", "O 2.82 -1.64 2.23 0.00", "La -2.65 -0.85 1.06 0.00", "La -0.72 2.65 1.00 -0.01", "O -2.57 -0.76 -1.28 0.00", "O 1.34 1.61 2.59 0.75", "O -0.72 2.56 -1.35 0.00", "O -0.66 -2.04 -3.60 0.00", "O 1.38 1.50 -3.65 0.00", "O -2.81 1.48 -3.63 0.00", "La -0.74 0.31 3.97 -0.01", "O -0.91 -2.23 2.66 0.00", "O -2.67 1.46 2.48 0.00", "O -0.73 0.32 -5.72 0.00", "La 3.21 0.39 -2.15 0.00", "La 1.20 -3.03 -2.14 0.00", "La -0.74 2.62 -5.12 0.00", "La 1.29 -0.77 -5.17 0.00", "La -2.72 -0.80 -5.14 0.00", "La 5.17 -0.74 0.99 0.00", "La 3.16 -4.18 0.98 0.00"]}, "spin_on_all_atoms_by_element": {"HSE06": {"Hf": -0.01, "La": -0.01, "O": 1.02, "Sr": 0.0}, "DD-PBE0": {"Hf": -0.01, "La": -0.01, "O": 1.02, "Sr": 0.0}, "r²SCAN": {"Hf": -0.01, "La": -0.01, "O": 1.02, "Sr": 0.0}, "PBEsol": {"Hf": -0.01, "La": 0.0, "O": 1.01, "Sr": 0.0}}, "isotopes": {"¹⁷O": {"I": "5/2", "γ/2π_MHz/T": -5.774, "Q_barn": -0.0256, "natural_abundance_percent": 0.038, "tests_on_radicals": {"with s-like spin": {"all_electron_a_in_HSE06_MHz": -275, "VASP's_error_percent": {"HSE06": 3, "r²SCAN": 15, "PBEsol": 6}}, "with pure p spin": {"all_electron_a_in_HSE06_MHz": -58.8, "VASP's_error_percent": {"HSE06": 5, "r²SCAN": 69, "PBEsol": 19}}, "VASP's_error_in_b_in_HSE06_percent": 2}}, "¹⁷⁷Hf": {"I": "7/2", "γ/2π_MHz/T": 1.728, "Q_barn": 3.37, "natural_abundance_percent": 18.6, "tests_on_radicals": {"with pure d spin": "none", "with s-like spin": {"all_electron_a_in_HSE06_MHz": 511, "VASP's_error_percent": {"HSE06": 10, "r²SCAN": 10, "PBEsol": 12}}, "VASP's_error_in_b_in_HSE06_percent": -7}}, "⁸⁷Sr": {"I": "9/2", "γ/2π_MHz/T": -1.851, "Q_barn": 0.305, "natural_abundance_percent": 7.0, "tests_on_radicals": {"with s-like spin": {"all_electron_a_in_HSE06_MHz": -405, "VASP's_error_percent": {"HSE06": -2, "r²SCAN": 24, "PBEsol": -1}}, "VASP's_error_in_b_in_HSE06_percent": 8}}, "¹³⁹La": {"I": "7/2", "γ/2π_MHz/T": 6.061, "Q_barn": 0.2, "natural_abundance_percent": 99.91, "tests_on_radicals": {"with pure d spin": "none", "with s-like spin": {"all_electron_a_in_HSE06_MHz": 2920, "VASP's_error_percent": {"HSE06": -8, "r²SCAN": -11, "PBEsol": -17}}, "VASP's_error_in_b_in_HSE06_percent": -2}}}, "about_the_shells": "No symmetry was imposed on the runs. The approximate point group has those of the crystal's operations that keep the nearby atoms within 0.07 Å (0.2 Å in a flexible network, if its bonds match), and the main spins and their couplings within 15%, in HSE06 or on a mesh if one was run. Spins and tensors are averaged over it, since the supercell and its k-point often have less symmetry than the defect. Where they split like nuclei by more than that, the group found is too low. A shell is the nuclei of one element that lie about as far from the defect's middle and whose principal values match within about 5% of the largest, by symmetry or by chance. Its values are their mean, and its place, neighbours and axis are those of one of them. Only the defect's own atoms, those with the most spin and the most strongly coupled are given, and none that lies nearly as close to the defect's image in the next cell. The values are for one frozen structure, whose spin can be gathered on fewer atoms than ESR finds. A real centre that hops or tunnels between like distortions shows their average, and one on another of the host's sites may differ.", "approximate_point_group": "C1", "shells": [{"nucleus": "¹⁷O", "count": 1, "role": "the defect's own", "place_Å": "-0.10 0.22 1.23", "from_the_nearest_atom_with_the_most_spin_Å": 2.42, "neighbours": "1 Hf at 2.01 Å and 3 La at 2.52 to 2.81 Å", "spin_on_each_atom": {"HSE06": 0.222, "DD-PBE0": 0.228, "r²SCAN": 0.245, "PBEsol": 0.269}, "spin_in_its_sphere_in_HSE06": {"s": 0.007, "p": 0.195}, "isotropic_a_MHz": {"HSE06": -41.2, "DD-PBE0": -39.7, "r²SCAN": -51.2, "PBEsol": -27.1}, "core's_part_of_a_in_HSE06_MHz": 31.6, "axial_b_MHz": {"HSE06": -36.4, "DD-PBE0": -37.2, "r²SCAN": -39.2, "PBEsol": -40.5}, "principal_values_in_HSE06_MHz": [-114, -5.4, -4.29], "axis_of_b_in_HSE06": "0.61 0.56 0.56", "quadrupole_coupling_eQVzz/h_MHz": {"HSE06": -3.61, "DD-PBE0": -3.73, "r²SCAN": -3.9, "PBEsol": -4.17}, "η_in_HSE06": 0.24}, {"nucleus": "¹⁷⁷Hf", "count": 1, "role": "the defect's own", "place_Å": "1.51 -0.89 0.75", "from_the_nearest_atom_with_the_most_spin_Å": 3.1, "neighbours": "5 O at 2.01 to 2.12 Å", "spin_on_each_atom": {"HSE06": -0.011, "DD-PBE0": -0.011, "r²SCAN": -0.01, "PBEsol": -0.007}, "spin_in_its_sphere_in_HSE06": {"p": -0.001, "d": -0.008}, "isotropic_a_MHz": {"HSE06": -11.9, "DD-PBE0": -11.8, "r²SCAN": -11.9, "PBEsol": -10.8}, "axial_b_MHz": {"HSE06": -0.44, "DD-PBE0": -0.41, "r²SCAN": -0.31, "PBEsol": -0.43}, "principal_values_in_HSE06_MHz": [-12.8, -11.7, -11.2], "axis_of_b_in_HSE06": "-0.05 0.71 0.70"}, {"nucleus": "⁸⁷Sr", "count": 1, "role": "the defect's own", "place_Å": "-0.68 0.32 -2.32", "from_the_nearest_atom_with_the_most_spin_Å": 5.46, "neighbours": "6 O at 2.41 to 2.76 Å", "spin_on_each_atom": {"HSE06": 0.0, "DD-PBE0": 0.0, "r²SCAN": 0.0, "PBEsol": 0.0}, "isotropic_a_MHz": {"HSE06": 0.13, "DD-PBE0": 0.13, "r²SCAN": 0.28, "PBEsol": 0.15}, "axial_b_MHz": {"HSE06": -0.03, "DD-PBE0": -0.03, "r²SCAN": -0.03, "PBEsol": -0.02}, "principal_values_in_HSE06_MHz": [0.17, 0.16, 0.07], "quadrupole_coupling_eQVzz/h_MHz": {"HSE06": 78.7, "DD-PBE0": 78.6, "r²SCAN": 80.6, "PBEsol": 74.7}, "η_in_HSE06": 0.21}, {"nucleus": "¹⁷O", "count": 1, "role": "the one with the most spin in HSE06", "place_Å": "1.34 1.61 2.59", "neighbours": "1 O at 2.42 Å and 5 La at 2.66 to 2.81 Å", "spin_on_each_atom": {"HSE06": 0.746, "DD-PBE0": 0.735, "r²SCAN": 0.684, "PBEsol": 0.574}, "spin_in_its_sphere_in_HSE06": {"s": 0.013, "p": 0.611}, "isotropic_a_MHz": {"HSE06": -58.1, "DD-PBE0": -55.7, "r²SCAN": -96.0, "PBEsol": -36.8}, "core's_part_of_a_in_HSE06_MHz": 96.9, "axial_b_MHz": {"HSE06": -111, "DD-PBE0": -110, "r²SCAN": -103, "PBEsol": -83.7}, "principal_values_in_HSE06_MHz": [-280, 53.5, 52.5], "axis_of_b_in_HSE06": "0.49 0.61 0.63", "quadrupole_coupling_eQVzz/h_MHz": {"HSE06": -13.0, "DD-PBE0": -12.8, "r²SCAN": -11.7, "PBEsol": -9.19}, "η_in_HSE06": 0.05}, {"nucleus": "¹³⁹La", "count": 1, "place_Å": "1.23 3.83 4.04", "from_the_nearest_atom_with_the_most_spin_Å": 2.66, "neighbours": "7 O at 2.33 to 2.75 Å", "spin_on_each_atom": {"HSE06": 0.008, "DD-PBE0": 0.008, "r²SCAN": 0.008, "PBEsol": 0.009}, "spin_in_its_sphere_in_HSE06": {"s": 0.001, "p": 0.007, "d": -0.001, "f": 0.002}, "isotropic_a_MHz": {"HSE06": 7.16, "DD-PBE0": 6.08, "r²SCAN": 11.9, "PBEsol": -5.5}, "axial_b_MHz": {"HSE06": 17.5, "DD-PBE0": 17.5, "r²SCAN": 18.3, "PBEsol": 17.4}, "principal_values_in_HSE06_MHz": [42.2, -10.4, -10.3], "axis_of_b_in_HSE06": "-0.01 0.84 0.55"}, {"nucleus": "¹³⁹La", "count": 1, "place_Å": "-0.72 2.65 1.00", "from_the_nearest_atom_with_the_most_spin_Å": 2.8, "neighbours": "7 O at 2.34 to 2.80 Å", "spin_on_each_atom": {"HSE06": -0.007, "DD-PBE0": -0.007, "r²SCAN": -0.007, "PBEsol": -0.006}, "spin_in_its_sphere_in_HSE06": {"p": -0.001, "d": -0.003, "f": -0.001}, "isotropic_a_MHz": {"HSE06": -20.3, "DD-PBE0": -20.0, "r²SCAN": -21.6, "PBEsol": -17.6}, "axial_b_MHz": {"HSE06": -1.19, "DD-PBE0": -1.21, "r²SCAN": -1.3, "PBEsol": -1.16}, "principal_values_in_HSE06_MHz": [-22.7, -19.7, -18.6], "axis_of_b_in_HSE06": "0.71 -0.49 0.51"}, {"nucleus": "¹³⁹La", "count": 1, "place_Å": "-0.74 0.31 3.97", "from_the_nearest_atom_with_the_most_spin_Å": 2.81, "neighbours": "8 O at 2.34 to 2.86 Å", "spin_on_each_atom": {"HSE06": -0.006, "DD-PBE0": -0.006, "r²SCAN": -0.006, "PBEsol": -0.005}, "spin_in_its_sphere_in_HSE06": {"p": -0.001, "d": -0.002, "f": -0.001}, "isotropic_a_MHz": {"HSE06": -14.8, "DD-PBE0": -14.4, "r²SCAN": -15.0, "PBEsol": -11.9}, "axial_b_MHz": {"HSE06": -1.14, "DD-PBE0": -1.14, "r²SCAN": -1.23, "PBEsol": -0.9}, "principal_values_in_HSE06_MHz": [-17.1, -14.0, -13.3], "axis_of_b_in_HSE06": "-0.59 -0.23 0.78"}, {"nucleus": "¹³⁹La", "count": 1, "place_Å": "3.19 0.31 4.01", "from_the_nearest_atom_with_the_most_spin_Å": 2.67, "neighbours": "7 O at 2.34 to 2.77 Å", "spin_on_each_atom": {"HSE06": -0.004, "DD-PBE0": -0.004, "r²SCAN": -0.004, "PBEsol": -0.003}, "spin_in_its_sphere_in_HSE06": {"d": -0.002}, "isotropic_a_MHz": {"HSE06": -14.0, "DD-PBE0": -13.8, "r²SCAN": -14.8, "PBEsol": -13.9}, "axial_b_MHz": {"HSE06": 1.52, "DD-PBE0": 1.53, "r²SCAN": 1.47, "PBEsol": 1.6}, "principal_values_in_HSE06_MHz": [-15.7, -15.3, -10.9], "axis_of_b_in_HSE06": "0.77 -0.49 0.41"}], "agreement_between_methods": {"about": "Each is against HSE06. The overlap is 1 − Σ|s − s′|/Σ(|s| + |s′|) over all atoms, and is 1 where their spins are the same. The counts and the mean are over the shells above that have a principal value of 5 MHz or more in HSE06, and the mean is of the changes' sizes, in the principal value whose axis lies nearest to that of HSE06's largest. DD-PBE0 has nearly HSE06's share of exact exchange in this host, so their agreement is little test.", "DD-PBE0": {"overlap_of_the_atoms'_spins": 0.99, "shells_with_the_same_sign_of_a": "7 of 7", "same_strongest_shell": true, "mean_change_in_the_largest_principal_value_percent": 1}, "r²SCAN": {"overlap_of_the_atoms'_spins": 0.94, "shells_with_the_same_sign_of_a": "7 of 7", "same_strongest_shell": true, "mean_change_in_the_largest_principal_value_percent": 7}, "PBEsol": {"overlap_of_the_atoms'_spins": 0.84, "shells_with_the_same_sign_of_a": "6 of 7", "same_strongest_shell": true, "mean_change_in_the_largest_principal_value_percent": 15}}, "host_crystal": {"space_group": "P-3m1", "primitive_cell_Å": ["3.9352 0.0000 0.0000", "-1.9676 3.4080 0.0000", "0.0000 0.0000 6.1270"], "supercell_matrix": [[2, 4, 0], [2, -2, 0], [-1, -2, -2]], "nearest_image_Å": 13.6}, "run_times": ["a rough start in PBEsol or PBEsol+U, an HSE06 relaxation, and the couplings in HSE06 and then in the three other methods, in VASP (120 atoms): 7,454 s on 16 vCPUs (AMD EPYC)."]}